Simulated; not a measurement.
{"formula": "KP4N7", "space_group": "Pmn2_1", "property": "relaxed structure and formation energy", "method": {"name": "r²SCAN", "program": "dft", "known_error": "On compounds other than oxides and halides in our tests, it missed measured formation enthalpies by 0.06 eV per atom and volumes by 1.6% on average. Its competing phases and elements may have used any of our builds. Put on one zero, their energies agreed within 0.13 meV per atom in nine of ten, but about one magnetic run in fifty ended in another state."}, "notes": ["A learned potential took the relaxation's first steps, and DFT finished it. No distortion of lower symmetry was looked for, except any that an order of spins or orbitals brings, so the crystal may be unstable against one.", "The hull is built from a list of measured and predicted phases of these elements, in the same method. Most of those were relaxed by a learned potential and then loosely by DFT, which in a few left the potential's cell as it was.", "A label such as P1 counts that element's sites, in the structure's order.", "The formation energy is relative to bcc K, black P (measured enthalpies usually start from red P or else from white P, which lies higher) and N₂ molecules.", "The gap in r²SCAN is typically 20 to 30% too narrow, by our tests."], "caution": "Some of these results are doubtful; see the notes after them.", "structure": {"cell": {"a": 12.15, "b": 4.957, "c": 4.668}, "sites": [["K", "2a", 0, 0.2144, 0], ["P", "4b", 0.1187, 0.6735, 0.4893], ["P", "4b", 0.2477, 0.8211, 0.0154], ["N", "2a", 0, 0.75, 0.6022], ["N", "4b", 0.1339, 0.7494, 0.1586], ["N", "4b", 0.1486, 0.366, 0.5592], ["N", "4b", 0.2152, 0.8765, 0.6616]], "relaxed_in": "r²SCAN", "before_relaxation": {"source": "a calculated one from the Alexandria database", "space_group": "Pmn2_1", "cell": {"a": 12.258, "b": 4.999, "c": 4.704}, "sites": [["K", "2a", 0, 0.2127, 0], ["P", "4b", 0.1189, 0.6737, 0.4935], ["P", "4b", 0.2477, 0.8216, 0.0207], ["N", "2a", 0, 0.7463, 0.6055], ["N", "4b", 0.134, 0.7529, 0.1643], ["N", "4b", 0.1493, 0.3671, 0.5622], ["N", "4b", 0.2142, 0.8778, 0.6673]]}}, "values": {"formation_energy_eV_per_atom": -0.643, "energy_above_hull_meV_per_atom": 0, "cohesive_energy_eV_per_atom": 4.64, "band_gap_eV": 4.75, "gap_is_direct": true, "least_direct_gap_eV": 4.75, "density_g_per_cm3": 3.08, "volume_Å3_per_atom": 11.71, "magnetic_order": "none", "dimensions_of_bonding": 3, "is_polar": true, "nearest_neighbours_Å": {"P–N": 1.58, "K–N": 2.84}, "neighbours": {"K": "10 N at 2.84 to 3.26 Å [4 more N at 3.48 to 3.57 Å]", "P1 and P2": "4 N at 1.58 to 1.74 Å", "N1 and N2": "2 P at 1.58 to 1.60 Å (124 to 132° apart) and 2 K at 2.92 to 3.24 Å", "N3": "2 P at 1.58 and 1.60 Å (136° apart) and 2 K at 2.84 and 3.26 Å", "N4": "3 P (1 at 1.71, 1 at 1.72 and 1 at 1.74 Å)"}, "shortest_distances_of_other_pairs_Å": {"K–P": 3.53}, "lowest_mixture_of_other_formulas": [{"formula": "K3P6N11", "space_group": "P4_132", "share_of_atoms": 0.556, "formation_energy_eV_per_atom": -0.766, "structure_is_from": "the Materials Project"}, {"formula": "P3N5", "space_group": "C2/c", "share_of_atoms": 0.444, "formation_energy_eV_per_atom": -0.421, "structure_is_from": "the Materials Project"}], "energy_above_that_mixture_meV_per_atom": -30}, "notes_on_the_results": {"notes": ["Through its 4 N, P1 shares corners with 5 P (P–N–P 120 to 136°). Through its 4 N, P2 shares corners with 6 P (P–N–P 118 to 136°). That count leaves out K.", "Another structure of this formula, one from the Materials Project in space group Pnma, lies 3 meV per atom below the crystal, which counts as a tie, and has nearly the same volume.", "No moments survive from a start with parallel spins.", "The band gap is direct, at a point near k = (0, 0, 0.39). Here k is in the reciprocal axes of the conventional cell."]}, "run_times": {"relaxation_and_ground_state": ["The learned potential PET-MAD, first guess at the structure, which DFT may not use (24 atoms): 10 s on 4 vCPUs (AMD EPYC).", "r²SCAN single point, 2 runs (24 atoms): 39 s (32 k-points, spin-polarised) and 81 s (128 k-points) on 4 vCPUs (Intel Xeon).", "r²SCAN relaxation (24 atoms, 32 k-points, 8 steps): 19 s on 16 vCPUs (Intel Xeon).", "r²SCAN single point with band energies (24 atoms, 32 k-points, bands at 70 k-points): 15 s on 16 vCPUs (Intel Xeon).", "r²SCAN single point with band energies (24 atoms, 32 k-points, bands at 15 k-points): 32 s on 4 vCPUs (Intel Xeon).", "Together these used 20 vCPU-minutes."]}}